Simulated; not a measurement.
{"formula": "DyCu2InO4", "space_group": "P-3m1", "property": "band gap", "method": {"name": "HSE06, without phonons or spin–orbit coupling", "program": "our DFT code", "known_error": "In our tests on 80 compounds of Cu or Ag, HSE06 missed the measured gap by 0.35 eV on average, and was usually too narrow."}, "notes": ["HSE06's band edges were sought on its k-mesh, at points where the ground state's bands lie at or near their edges, and where its own levels pointed to a narrower gap. So a place that symmetry doesn't fix is usually taken from those bands, and is only rough.", "Real 4f levels can lie within the gap, and absorb light below it.", "The gap with spin–orbit coupling isn't calculated, since our PAW files with 4f electrons in the core are only scalar-relativistic.", "Spin–orbit coupling, which is left out, may narrow this gap.", "Coordinates of k are in the reciprocal axes of the conventional cell.", "The remaining notes are on the crystal's structure and ground state.", "Dy is calculated as trivalent, with its 4f electrons held in the core, so their moment and levels are left out. Its PAW file is pslibrary's, regenerated with an added f projector that was set by agreement with VASP.", "r²SCAN binds monovalent Cu in oxides too weakly against divalent Cu and the metal, by about 0.1 eV for each Cu atom in our test against measurement. So it makes Cu₂O unstable against CuO and Cu, though the real one is stable."], "structure": {"cell": {"a": 3.427, "c": 11.421}, "sites": [["Dy", "1a", 0, 0, 0], ["Cu", "2d", "1/3", "2/3", 0.2527], ["In", "1b", 0, 0, 0.5], ["O", "2d", "1/3", "2/3", 0.0942], ["O", "2d", "1/3", "2/3", 0.4124]], "relaxed_in": "r²SCAN", "starting_structure": "a calculated one from the Open Quantum Materials Database"}, "values": {"band_gap_eV": 1.9, "gap_type": "indirect", "valence_top_at": "near k = (0.35, 0.31, 0.5)", "conduction_bottom_at": "Γ", "least_direct_gap_eV": 2.75, "least_direct_gap_at": "Γ", "band_gap_with_spin_orbit_eV": null}, "ground_state": {"method": "r²SCAN", "program": "our DFT code", "energy_above_hull_meV_per_atom": 42, "band_gap_eV": 0.91, "magnetic_order_without_4f_moments": "none"}, "run_times": {"this_property": ["Our DFT code, HSE06 single point with band energies (8 atoms, 144 k-points, bands at 5 k-points): 74 s on 16 vCPUs (Intel Xeon)."]}}